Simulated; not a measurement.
{"material": "amorphous Sn₅₃Ga₃₇In₁₀ oxide", "family": "amorphous oxide semiconductors", "design": {"base": "Sn", "second": "In", "second_percent": 10, "third": "Ga", "third_percent": 37, "fourth": null, "fourth_percent": 0}, "nominal_atomic_percent": {"Ga": 13.38, "In": 3.62, "O": 63.83, "Sn": 19.17}, "method": "One cell of this glass, which learned potentials quenched from the melt and DFT then relaxed. One cell's values scatter about the glass's. Springs kept the hot anions from pairing. So fast a quench leaves more disorder than a real glass has, and the composition may really crystallise or unmix. VASP then calculated the cells in r²SCAN+rVV10 at one k-point, without spin. A cell counts as relaxed if no force is over 0.15 eV/Å. A learned potential proposes how the ions follow a strain or a field, and directions in which it slides are pinned. That can leave one cell's modulus a fifth too high. The moduli are Voigt's averages, an upper bound. Neighbours are counted within 1.32 times the cation's usual distance to its three nearest anions, and their means are over the cations. The mean bond length averages each kind of bond's median. The formation energy is from the elements' crystals and molecules, whose runs had their own cutoff and k-meshes, with no correction. The electrons' responses are plain r²SCAN's. The spectrum is of independent electrons on a finer mesh, with the empty bands raised by HSE06's shift. Tauc's line is fitted where α is 30,000 to 200,000 per cm, and no gap is given where it ends well below the cells' lowest transitions. The index is at 633 nm, from ε∞ in a finite field, with that spectrum's dispersion.", "check_against_measurements": {"summary": "Against measurements on dense films and bulk glasses of oxides and oxynitrides, this method's mean error, and its root-mean-square error in a change, were: density 1% low and 5% (45 cases); Young's modulus 18% low and 21% (29 cases); index 1% high and 3% (34 cases); dielectric constant κ 3% low and 37% (76 cases); Tauc gap 13% low and 23% (31 cases, and 1 with no value). Over amorphous materials of all sorts, they were 1% high and 2% for 50 bond lengths, and 1% high and 13% for 53 coordination numbers. No formation energy or thermal conductivity was compared.", "properties": {"density": {"bar": "met", "least_change_taken_as_resolved": "12%"}, "Young's modulus": {"bar": "missed, with an error in a change of 21% (23% among films), against a bar of 11% and 64% for predicting no change", "least_change_taken_as_resolved": "26%"}, "refractive index": {"bar": "missed, with an error in a change of 4.1% among films, against a bar of 3.5% and 19% for predicting no change", "least_change_taken_as_resolved": "7%"}, "dielectric constant κ": {"bar": "missed, with an error in a change of 37% (45% among films), against a bar of 15% and 90% for predicting no change", "least_change_taken_as_resolved": "57%"}, "mean bond length": {"bar": "missed, with an error in a change of 2.7% among films, against a bar of 2% and 22% for predicting no change", "least_change_taken_as_resolved": "4%"}, "mean coordination number": {"bar": "missed, with an error in a change of 13% (15% among films), against a bar of 10% and 69% for predicting no change", "least_change_taken_as_resolved": "17%"}}}, "atoms_in_the_cell": {"Ga": 12, "In": 4, "O": 62, "Sn": 19}, "density_g_per_cm3": 6.276, "youngs_modulus_gpa": 137.696, "mean_coordination": 5.457, "mean_bond_length_angstrom": 2.024, "formation_energy_ev_per_atom": -1.849, "bulk_modulus_gpa": 134.794, "shear_modulus_gpa": 51.775, "failures": [], "structure_from_the_learned_potential": {"cubic_cell_side_angstrom": 10.646, "positions_angstrom": {"Ga": [[1.661, 7.215, 1.625], [2.135, 5.958, 6.637], [9.804, 5.221, 2.494], [10.403, 0.371, 6.107], [4.933, 10.165, 8.868], [5.608, 5.94, 7.876], [4.136, 8.295, 6.364], [6.245, 1.443, 6.676], [3.528, 10.543, 0.718], [3.035, 0.586, 6.461], [6.745, 10.512, 1.264], [6.178, 2.035, 9.955]], "In": [[10.164, 7.823, 4.652], [1.267, 3.644, 5.099], [4.15, 4.949, 0.018], [7.02, 3.415, 2.33]], "O": [[0.765, 6.465, 8.652], [6.994, 10.177, 6.251], [5.794, 10.577, 2.933], [4.371, 2.088, 6.533], [2.5, 4.032, 9.65], [2.155, 1.087, 0.178], [10.281, 4.43, 4.078], [8.425, 10.322, 2.427], [3.42, 0.436, 4.635], [3.031, 4.173, 1.608], [3.41, 9.379, 9.789], [7.413, 5.818, 8.276], [1.409, 10.22, 5.798], [2.518, 5.47, 4.841], [9.543, 4.339, 6.775], [5.779, 8.541, 1.376], [0.205, 2.827, 1.617], [7.676, 3.135, 9.419], [8.206, 6.898, 0.158], [4.186, 9.952, 7.147], [8.97, 6.763, 3.261], [8.518, 2.131, 3.372], [4.838, 3.2, 9.462], [3.568, 8.456, 4.642], [5.241, 0.212, 10.63], [10.485, 2.082, 5.41], [0.369, 6.718, 6.175], [6.384, 1.433, 4.815], [2.289, 1.453, 7.94], [10.038, 0.367, 0.134], [4.206, 5.002, 7.288], [8.373, 7.133, 5.954], [0.978, 0.626, 2.867], [2.879, 7.474, 7.439], [8.642, 4.354, 1.415], [0.977, 8.197, 3.243], [6.117, 8.738, 8.674], [9.935, 0.934, 7.844], [5.196, 6.483, 9.637], [7.866, 2.425, 6.646], [2.494, 6.548, 10.556], [1.759, 4.148, 7.043], [5.206, 3.473, 3.354], [9.372, 9.821, 5.068], [6.124, 4.695, 0.809], [7.465, 4.525, 4.326], [3.322, 6.71, 2.378], [3.193, 9.353, 2.135], [0.532, 5.67, 1.363], [9.002, 8.158, 8.314], [5.727, 7.303, 6.515], [7.017, 1.74, 0.98], [9.583, 5.005, 9.337], [6.632, 8.417, 4.084], [3.827, 1.388, 1.934], [0.64, 8.258, 0.355], [7.753, 9.523, 10.567], [2.696, 2.943, 3.818], [6.121, 0.936, 8.429], [0.663, 9.582, 8.837], [0.151, 2.869, 9.405], [5.388, 6.228, 3.613]], "Sn": [[9.207, 2.874, 8.166], [4.697, 1.584, 3.71], [3.421, 3.258, 7.975], [7.36, 8.479, 7.133], [7.787, 4.982, 10.306], [6.536, 7.812, 10.399], [7.437, 10.339, 4.229], [4.719, 8.127, 3.0], [0.838, 4.957, 10.088], [3.744, 4.919, 3.371], [1.986, 8.045, 9.269], [9.662, 9.073, 10.147], [9.799, 1.153, 2.047], [2.055, 9.813, 3.809], [2.093, 2.352, 1.888], [8.855, 3.284, 5.045], [7.245, 6.496, 4.306], [9.586, 6.223, 7.606], [0.833, 0.958, 9.325]]}}, "structure_relaxed_by_dft": {"cubic_cell_side_angstrom": 10.633, "positions_angstrom": {"Ga": [[1.669, 7.217, 1.62], [2.084, 5.964, 6.641], [9.8, 5.206, 2.49], [10.385, 0.352, 6.112], [4.927, 10.155, 8.851], [5.615, 5.924, 7.855], [4.139, 8.272, 6.347], [6.231, 1.441, 6.657], [3.521, 10.533, 0.716], [3.024, 0.578, 6.449], [6.742, 10.492, 1.27], [6.173, 2.025, 9.954]], "In": [[10.139, 7.816, 4.64], [1.267, 3.632, 5.107], [4.146, 4.956, 0.023], [7.003, 3.423, 2.347]], "O": [[0.793, 6.434, 8.619], [6.98, 10.176, 6.237], [5.764, 10.545, 2.935], [4.367, 2.079, 6.518], [2.504, 4.032, 9.64], [2.15, 1.097, 0.174], [10.274, 4.418, 4.082], [8.416, 10.302, 2.421], [3.395, 0.446, 4.618], [3.021, 4.179, 1.61], [3.399, 9.382, 9.765], [7.425, 5.808, 8.265], [1.402, 10.179, 5.796], [2.501, 5.471, 4.843], [9.54, 4.333, 6.78], [5.762, 8.529, 1.359], [0.202, 2.844, 1.606], [7.676, 3.129, 9.421], [8.195, 6.89, 0.173], [4.191, 9.937, 7.121], [8.946, 6.743, 3.259], [8.521, 2.131, 3.374], [4.836, 3.197, 9.452], [3.57, 8.454, 4.625], [5.244, 0.219, 10.622], [10.478, 2.07, 5.42], [0.347, 6.714, 6.166], [6.389, 1.451, 4.787], [2.286, 1.453, 7.932], [10.023, 0.375, 0.135], [4.24, 4.966, 7.237], [8.361, 7.121, 5.952], [0.964, 0.625, 2.857], [2.891, 7.456, 7.435], [8.629, 4.335, 1.416], [0.967, 8.18, 3.233], [6.106, 8.718, 8.649], [9.904, 0.915, 7.85], [5.202, 6.468, 9.616], [7.855, 2.421, 6.64], [2.513, 6.566, 10.548], [1.762, 4.136, 7.048], [5.191, 3.48, 3.37], [9.342, 9.799, 5.068], [6.113, 4.696, 0.821], [7.453, 4.518, 4.347], [3.329, 6.701, 2.379], [3.173, 9.33, 2.121], [0.543, 5.667, 1.364], [8.995, 8.157, 8.3], [5.738, 7.286, 6.486], [7.018, 1.743, 1.0], [9.575, 5.025, 9.349], [6.635, 8.406, 4.071], [3.826, 1.391, 1.929], [0.625, 8.249, 0.35], [7.742, 9.518, 10.535], [2.69, 2.938, 3.817], [6.129, 0.93, 8.416], [0.664, 9.573, 8.812], [0.148, 2.873, 9.388], [5.385, 6.218, 3.613]], "Sn": [[9.19, 2.859, 8.156], [4.686, 1.587, 3.707], [3.426, 3.259, 7.961], [7.357, 8.48, 7.116], [7.777, 4.976, 10.303], [6.533, 7.806, 10.376], [7.422, 10.326, 4.216], [4.72, 8.122, 2.992], [0.834, 4.939, 10.082], [3.732, 4.922, 3.379], [1.984, 8.036, 9.251], [9.652, 9.074, 10.126], [9.78, 1.168, 2.038], [2.042, 9.797, 3.797], [2.091, 2.36, 1.883], [8.848, 3.278, 5.05], [7.23, 6.486, 4.322], [9.566, 6.215, 7.607], [0.831, 0.963, 9.311]]}}, "run_times": ["melt and quench on the learned potential PET-MAD-S 1.6 (with VASP's single points, to correct its pressure), 6 runs (97 to 102 atoms): 2,689 to 6,102 s each on 16 vCPUs (AMD EPYC).", "r²SCAN+rVV10 relaxation in VASP, 6 runs (97 to 102 atoms): 612 to 5,653 s each on 16 vCPUs (AMD EPYC, Intel Xeon).", "r²SCAN response to a field in VASP, 4 runs (97 to 102 atoms): 2,251 to 3,775 s each on 16 vCPUs (AMD EPYC).", "r²SCAN+rVV10 force constants in VASP, 4 runs (97 to 102 atoms): 1,664 to 2,398 s each on 16 vCPUs (AMD EPYC).", "r²SCAN+rVV10 elastic constants in VASP, 6 runs (97 to 102 atoms): 2,207 to 4,353 s each on 16 vCPUs (AMD EPYC, Intel Xeon).", "HSE06 levels in VASP, 4 runs (97 to 102 atoms): 321 to 607 s each on 16 vCPUs (AMD EPYC).", "r²SCAN optical spectrum in VASP, 4 runs (97 to 102 atoms): 1,729 to 2,730 s each on 16 vCPUs (AMD EPYC)."]}